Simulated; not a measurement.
{"formula": "BaSm2ZnO5", "space_group": "Pnma", "property": "the electronic and static permittivities, Born charges and optical vibrations at Γ", "method": {"name": "the dielectric response, starting from the crystal as relaxed in LDA", "program": "our DFT code", "run_in": "LDA", "as_run": ["Our DFT code calculated the response to a field and the vibrations at Γ by perturbation theory in LDA, for the relaxed crystal."], "by_quantity": ["birefringence: LDA, of the electrons alone, at long wavelengths; in size", "refractive index: LDA, of the electrons alone, at long wavelengths"], "in_general": "Perturbation theory gives the electronic permittivity and, except in most magnets, the Born charges. Where it can't take the ground state's functional, another stands in. Harmonic vibrations give the ions' part. Against measurements, r²SCAN's electronic permittivity was typically 5% off (HSE06's 2%), at worst 31% high or 66% low, and the top frequency 3%. Across 120 crystals, r²SCAN's static permittivity was typically 4% off below 20, and 21% above. Our DFT code gives the electrons' response and force constants. A repeat uses VASP. Our own scripts take slopes where runs give only forces or Berry phases, impose symmetry and sum rules, find the modes, and apply Gonze and Lee's formulas.", "caveats": ["Our PAW files hold the 4f electrons of Sm in the core, as those of a trivalent ion, so its 4f moments and levels are left out unless a method treats that shell by name."]}, "notes": ["Our DFT code calculated the response to a field and the vibrations at Γ by perturbation theory in LDA, for the relaxed crystal."], "structure": {"cell": {"a": 12.352, "b": 5.715, "c": 7.08}, "sites": [["Ba", "4c", 0.0979, 0.25, 0.0773], ["Sm", "4c", 0.2069, 0.25, 0.6199], ["Sm", "4c", 0.4249, 0.25, 0.8998], ["Zn", "4c", 0.3492, 0.25, 0.3096], ["O", "4c", 0.4014, 0.25, 0.5686], ["O", "8d", 0.0644, 0.5067, 0.6712], ["O", "8d", 0.2241, 0.0053, 0.3535]], "relaxed_in": "LDA", "starting_structure": "a measured one from the Crystallography Open Database"}, "values": {"electronic_permittivity": 4.74, "static_permittivity": 21.7, "refractive_index": 2.178, "birefringence": 0.032, "lowest_optical_vibration_at_Γ_in_cm⁻¹": 49, "highest_vibration_at_Γ_without_the_longitudinal_shift_in_cm⁻¹": 599, "highest_vibration_at_Γ_with_the_longitudinal_shift_in_cm⁻¹": 600}, "notes_on_the_results": {"notes": ["Electronic permittivity ε∞, with the ions held: 4.82 along a, 4.73 along b and 4.68 along c, with a mean of 4.74. Well below the gap and above the vibrations, the mean gives a refractive index of 2.178, and the birefringence is 0.032.", "Born charges in e, as means over directions, with their range over an element's sites: Ba +2.81, Sm +3.84 to +3.92, Zn +2.07, O −2.58 to −2.49.", "Static permittivity, with the ions free and the cell held: 20.0 along a, 26.0 along b and 19.1 along c, with a mean of 21.7. Of the 16.9 that the ions add to the mean, 2.53 comes from the vibration at 73 cm⁻¹ (kinetic energy 67% O and 26% Ba), 2.02 from that at 310 cm⁻¹ (81% O and 11% Sm) and 1.87 from that at 208 cm⁻¹ (89% O). The lowest vibration that adds 0.1 or more is at 69 cm⁻¹ (77% Ba and 19% Sm), and adds 0.44. The polar vibrations' mean frequency, weighted by what each adds and taken over inverse squares, is 122 cm⁻¹.", "Optical vibrations at Γ, without the longitudinal shift, run from 49 to 599 cm⁻¹, and number 105. The lowest one's kinetic energy is 41% Sm, 32% Ba and 22% O, and the highest one's 99% O. With the field that a long polar wave brings, the highest frequency in any direction is 600 cm⁻¹."]}, "run_times": {"this_calculation": ["Our DFT code, LDA DFPT Γ-point phonons, permittivity and Born charges with their ground state (36 atoms, 24 k-points, 192-point k-mesh for the field's response in a reduced basis): 15 min on 16 vCPUs (AMD EPYC)."]}}